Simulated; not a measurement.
{"formula": "MnPS3", "space_group": "P-31m", "property": "phonon spectrum", "method": {"name": "harmonic phonons by finite displacements in r²SCAN+rVV10", "program": "The DFT code for the forces and phonopy 4.13 for the interpolation, with our own scripts for the force constants and sums", "known_error": "In our tests of r²SCAN on magnetic insulators, mostly with a U, the highest optical frequency at Γ, without any longitudinal shift, was typically 1% from the measured one and at worst 35% (17 crystals), and the entropy, which lacks the spins' part, up to 22% too low (4)."}, "notes": ["The force constants are from frozen waves at 4 distinct wavevectors, on a superlattice that is at least 12 Å across.", "The LO–TO splitting is from Born charges and ε∞ found by perturbation theory with PBEsol+U, on the crystal as relaxed in PBEsol+U, with a U of 3.9 eV on Mn, so the longitudinal modes and the highest frequency are less sure than the rest.", "The optical frequencies at Γ are without the shift of the longitudinal modes.", "The sums over the modes are given whether or not the crystal survives to each temperature, and leave out anharmonicity, thermal expansion and the spins' part.", "An instability between the calculated wavevectors could be missed, as could a weak one to a uniform strain.", "The Debye temperature is that of a Debye spectrum with the same mean frequency, and can lie far from the usual one, which rests on the sound waves.", "The dispersion's lines are in the reciprocal axes of the conventional cell, and run from Γ up to the wave that doubles the primitive cell. A point with * is interpolated, which is least sure for the lowest branches, and can make a real mode imaginary. At ζ = 0 the longitudinal modes have their shift for that direction.", "The remaining notes are on the crystal's structure and ground state.", "Without a U, the gap in r²SCAN+rVV10 of a compound with moments on an open d shell can be several times too narrow.", "r²SCAN+rVV10 can choose the wrong magnetic order, or give one to a crystal that really has none."], "caution": "Some of these results are doubtful; see the notes after them.", "values": {"has_imaginary_modes": false, "highest_frequency_cm-1": 604, "optical_frequencies_at_gamma_cm-1": [75, 113, 113, 146, 146, 149, 152, 152, 188, 188, 195, 199, 221, 221, 244, 252, 252, 273, 273, 298, 381, 444, 561, 561, 566, 566, 569], "highest_longitudinal_frequency_at_gamma_cm-1": 598, "frequencies_at_zone_boundary_cm-1": {"A": [24, 24, 55, 78, 111, 111, 144, 144, 153, 153, 156, 182, 182, 192, 202, 224, 224, 233, 251, 251, 274, 274, 314, 379, 448, 561, 561, 566, 566, 567], "M": [69, 69, 98, 101, 104, 111, 131, 146, 153, 156, 161, 189, 196, 197, 216, 219, 220, 242, 246, 261, 263, 269, 279, 376, 444, 564, 568, 574, 580, 604], "L": [70, 78, 98, 103, 103, 117, 124, 142, 153, 159, 162, 186, 196, 197, 213, 222, 226, 235, 239, 260, 263, 270, 291, 375, 446, 567, 570, 576, 578, 596]}, "dispersion_cm-1": {"(ζ, 0, 0)": {"ζ = 0": [0, 0, 0, 75, 113, 113, 146, 146, 149, 152, 163, 188, 195, 199, 212, 221, 221, 244, 252, 261, 273, 273, 298, 381, 444, 561, 561, 566, 569, 598], "ζ = 1/4*": [28, 58, 78, 92, 113, 113, 127, 143, 151, 163, 169, 185, 192, 198, 214, 218, 221, 242, 253, 258, 267, 273, 289, 379, 444, 562, 568, 569, 573, 601], "ζ = 1/2": [69, 69, 98, 101, 104, 111, 131, 146, 153, 156, 161, 189, 196, 197, 216, 219, 220, 242, 246, 261, 263, 269, 279, 376, 444, 564, 568, 574, 580, 604]}, "(ζ, ζ, 0)": {"ζ = 0": [0, 0, 0, 75, 113, 113, 146, 146, 149, 152, 163, 188, 195, 199, 212, 221, 221, 244, 252, 261, 273, 273, 298, 381, 444, 561, 561, 566, 569, 598], "ζ = 1/3*": [80, 80, 90, 96, 107, 107, 144, 145, 145, 155, 171, 171, 189, 211, 211, 219, 219, 245, 256, 256, 265, 265, 277, 375, 445, 568, 568, 568, 594, 594], "ζ = 1/2": [69, 69, 98, 101, 104, 111, 131, 146, 153, 156, 161, 189, 196, 197, 216, 219, 220, 242, 246, 261, 263, 269, 279, 376, 444, 564, 568, 574, 580, 604]}, "(0, 0, ζ)": {"ζ = 0": [0, 0, 0, 75, 113, 113, 146, 146, 151, 152, 152, 188, 188, 195, 199, 221, 221, 244, 252, 252, 273, 273, 306, 381, 447, 561, 561, 566, 566, 569], "ζ = 1/4*": [16, 16, 38, 77, 112, 112, 145, 145, 153, 153, 154, 185, 185, 193, 201, 222, 222, 239, 252, 252, 274, 274, 310, 380, 448, 561, 561, 566, 566, 568], "ζ = 1/2": [24, 24, 55, 78, 111, 111, 144, 144, 153, 153, 156, 182, 182, 192, 202, 224, 224, 233, 251, 251, 274, 274, 314, 379, 448, 561, 561, 566, 566, 567]}}, "density_of_states": {"bin_width_cm-1": 40, "percent_of_modes": [1, 7, 13, 12, 14, 13, 15, 3, 0, 3, 0, 3, 0, 0, 16, 1]}, "mean_frequency_cm-1": 259, "mean_frequency_by_element_cm-1": {"Mn": 132, "P": 413, "S": 250}, "debye_temperature_of_the_mean_frequency_K": 497, "widest_gap_cm-1": 113, "branch_groups": [{"branches": 23, "range_cm-1": [0, 314], "kinetic_energy_percent": {"S": 64, "Mn": 26}}, {"branches": 1, "range_cm-1": [373, 381], "kinetic_energy_percent": {"S": 83, "P": 17}}, {"branches": 1, "range_cm-1": [444, 448], "kinetic_energy_percent": {"S": 75, "P": 24}}, {"branches": 5, "range_cm-1": [561, 604], "kinetic_energy_percent": {"P": 66, "S": 34}}], "zero_point_energy_meV_per_atom": 48.2, "vibrational_free_energy_meV_per_atom": {"50 K": 48, "100 K": 45, "200 K": 31, "298 K": 8, "600 K": -102, "1000 K": -305}, "vibrational_entropy_J_per_K_mol_atoms": {"50 K": 2.3, "100 K": 7.8, "200 K": 18.4, "298 K": 26.4, "600 K": 42.4, "1000 K": 54.8}, "isochoric_heat_capacity_J_per_K_mol_atoms": {"50 K": 4.8, "100 K": 11.7, "200 K": 18.5, "298 K": 21.3, "600 K": 23.9, "1000 K": 24.5}, "isochoric_specific_heat_at_298_K_J_per_g_K": 0.586, "mean_on_site_force_constant_N_per_m": {"Mn": 68, "P": 379, "S": 152}, "rms_displacement_along_one_axis_at_298_K_Å": {"Mn": 0.123, "P": 0.095, "S": 0.108}, "rms_displacement_along_one_axis_at_0_K_Å": {"Mn": 0.053, "P": 0.046, "S": 0.054}, "rms_displacement_by_axis_at_298_K_Å": {"Mn": {"c": 0.149, "perpendicular to c": 0.108}, "P": {"c": 0.112, "perpendicular to c": 0.086}, "S": {"c": 0.124, "perpendicular to c": 0.099}}}, "measured": ["Measured on MnPS3 (monoclinic layered, C2/m): highest zone-centre phonon 580.2 cm⁻¹ (single crystal, 300 K, Raman).", "Measured on MnPS3 (monoclinic layered, C2/m): highest zone-centre phonon 584 cm⁻¹ (10 K, Raman spectroscopy).", "Measured on MnPS3 (monoclinic layered, C2/m): highest zone-centre phonon 581 cm⁻¹ (single crystal, 300 K, Raman scattering)."], "structure": {"cell": {"a": 6.029, "c": 6.502}, "sites": [["Mn", "2c", "1/3", "2/3", 0], ["P", "2e", 0, 0, 0.169], ["S", "6k", 0.3257, 0, 0.2486]], "relaxed_in": "r²SCAN+rVV10", "starting_structure": "a calculated one from the Open Quantum Materials Database"}, "ground_state": {"method": "r²SCAN+rVV10", "program": "dft", "energy_above_hull_meV_per_atom": 0, "magnetic_order": "antiferromagnetic"}, "notes_on_the_results": {"notes": ["The zone's boundary is listed only where a wave doubles the cell. The softest mode there has 51% of its kinetic energy on S, 32% on Mn and 17% on P, and moves the atoms mostly perpendicular to c.", "The displacements are rough, since they rest on long waves that slide layers, chains or molecules past one another.", "The forces are those of its calculated antiferromagnetic order at 0 K."]}, "run_times": {"this_property": ["r²SCAN+rVV10 single point, 31 runs (spin-polarised): from 13 s (20 atoms, 96 k-points) to 97 s (40 atoms, 48 k-points) on 16 vCPUs, summing to 25 min.", "PBEsol+U single point (20 atoms, 32 k-points, spin-polarised): 13 s on 4 vCPUs (Intel Xeon).", "PBEsol+U relaxation, 2 runs (20 atoms, spin-polarised): 6 s (108 k-points, 2 steps) and 12 s (32 k-points, 8 steps) on 16 vCPUs (Intel Xeon).", "PBEsol+U single point with band energies, 3 runs (20 atoms, 108 k-points, spin-polarised): from 14 s (bands at 39 k-points) to 19 s (bands at 35 k-points) on 16 vCPUs (Intel Xeon), summing to 48 s.", "PBEsol+U DFPT permittivity and Born charges with their ground state (20 atoms, 48 k-points, further k-points of its own for the field's response, spin-polarised): 72 s on 16 vCPUs (Intel Xeon).", "phonopy, phonon spectrum and thermal properties from given force constants (10 atoms): 2 s on 4 vCPUs (AMD EPYC).", "phonopy, phonon density of states from given force constants (10 atoms): 1 s on 4 vCPUs (AMD EPYC).", "phonopy, phonon dispersion from given force constants (10 atoms): 1 s on 4 vCPUs (AMD EPYC).", "Together these used 7.2 vCPU-hours."]}}